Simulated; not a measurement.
{"series": "Guests in place of Al at the metastable form of the coincidence interface of Al-terminated θ-CuAl2(001) with N-terminated WC-type TaN(0001)", "what_changes": "the guest", "about": "These values are gathered from the members' own records, and the series may have further members that aren't given here. A pair of members is compared in the methods that have both. The methods disagree on it if two put it in opposite orders, each by more than any stated margin, and it's otherwise too close to tell if one is within that margin. Signs are counted likewise. A percentage is null where the mean size is within the margin. Agreement between methods doesn't show that they're right.", "quantities": [{"quantity": "segregation energy, in eV: the guest's lowest form at the interface less its lowest in the bulk, so negative where it's bound", "methods_and_checks": ["r²SCAN relaxations, from a learned potential's search, with the other methods as single points on those structures, scaled to their own lattices. They're at 0 K, with one guest in a small periodic cell. A guest is kept to its named sort of site, in the bulk too, though it may prefer another. In our tests on 6 cases at interfaces, twice the area moved the lowest segregation energy by 0.04 eV on average (8% of the mean size, and at most 0.11 eV), and the change in the work of separation by 0.07 eV on average (8% of the mean size, and at most 0.18 eV). Harder searches on other potentials found a form over 0.05 eV lower, in the bulk or at the interface, in none of 20 random cases, and on the faces in 4 of 20. None of those tests had a compound wire or SiO2. Too few measurements could be compared to pass or fail our segregation energies at interfaces. Against the only one, a loosely measured enthalpy at Al's interface with Al₂O₃, r²SCAN bound the guest too weakly, by 57% of the measured size. The clean interface already has Cu on or near sites of the crystal's Al (2.6 to 3.1 Å from the plane) and Al on a site of the crystal's Cu (3.6 Å from the plane). Sites here are named by their atoms in the clean cell. So a guest or vacancy in such an atom's place is really on the other sublattice, and its binding includes that antisite's removal, while the other element in its place restores the crystal's order."], "members": [{"member": "Si in place of Al", "note": "The clean interface is only metastable. ", "r²SCAN": -0.42, "PBEsol": -0.29, "RPBE": -0.31}, {"member": "S in place of Al", "note": "The clean interface is only metastable. ", "r²SCAN": -1.0, "PBEsol": -1.04, "RPBE": -0.92}, {"member": "Cl in place of Al", "note": "The clean interface is only metastable. A form that counts at the interface moves three or more of the host's atoms by over 0.6 Å in this narrow cell, so its energy may depend on the coverage. ", "r²SCAN": -0.97, "PBEsol": -0.96, "RPBE": -1.17}, {"member": "Cu in place of Al", "note": "The clean interface is only metastable. ", "r²SCAN": -0.82, "PBEsol": -0.82, "RPBE": -0.7}], "agreement": {"margin": 0.05, "all methods": {"on_each_member's_sign": {"agree": 4, "disagree": 0}, "on_each_pair's_order": {"agree": 5, "disagree": 1}}, "PBEsol against r²SCAN": {"on_each_member's_sign": {"agree": 4, "disagree": 0}, "on_each_pair's_order": {"agree": 5, "disagree": 0, "too_close_to_tell": 1}, "mean_difference": 0.025, "mean_absolute_difference_as_percent_of_the_mean_size": 5.6, "mean_absolute_difference_in_changes_between_members_as_percent_of_their_mean_size": 27.5}, "RPBE against r²SCAN": {"on_each_member's_sign": {"agree": 4, "disagree": 0}, "on_each_pair's_order": {"agree": 5, "disagree": 0, "too_close_to_tell": 1}, "mean_difference": 0.0275, "mean_absolute_difference_as_percent_of_the_mean_size": 15.9, "mean_absolute_difference_in_changes_between_members_as_percent_of_their_mean_size": 52.4}}}, {"quantity": "change in the ideal work of separation, in eV for each guest, when the interface is parted into two free faces, with the guest on the face of the wire", "methods_and_checks": ["r²SCAN relaxations, from a learned potential's search, with the other methods as single points on those structures, scaled to their own lattices. They're at 0 K, with one guest in a small periodic cell. A guest is kept to its named sort of site, in the bulk too, though it may prefer another. In our tests on 6 cases at interfaces, twice the area moved the lowest segregation energy by 0.04 eV on average (8% of the mean size, and at most 0.11 eV), and the change in the work of separation by 0.07 eV on average (8% of the mean size, and at most 0.18 eV). Harder searches on other potentials found a form over 0.05 eV lower, in the bulk or at the interface, in none of 20 random cases, and on the faces in 4 of 20. None of those tests had a compound wire or SiO2. This sort missed its lab check, of the sign of a guest's effect on adhesion. With the guest in the lowest form that counted on either face, r²SCAN (in some cases r²SCAN+rVV10) had the right sign in 12 of 13 cases where it lowers a measured adhesion, and in 6 of 11 where it raises one (3 of 11 before we found values on oxides' faces unsound, and stopped counting them). With the guest kept on the wire's face those were 9 of 13 and 9 of 11. Most of the measurements are loose, and a bare face can be far more reactive than a real one. The clean interface already has Cu on or near sites of the crystal's Al (2.6 to 3.1 Å from the plane) and Al on a site of the crystal's Cu (3.6 Å from the plane). Sites here are named by their atoms in the clean cell. So a guest or vacancy in such an atom's place is really on the other sublattice, and its binding includes that antisite's removal, while the other element in its place restores the crystal's order."], "members": [{"member": "Si in place of Al", "note": "The clean interface is only metastable. Relaxed again without the guest, the host of the form on the CuAl2 ends in another form, 0.29 eV below the clean parted cell in r²SCAN. The guest's energies there count from that host. If it takes that form only once the guest has gone, they're too high by as much. A form on the faces that relaxed about 0.1 eV lower isn't counted, since in it the host slid or rebuilt. The host's moves on the faces count from a stored cell, which moves by up to 1.5 Å with no guest. The clean CuAl2 parts more easily within itself, so this isn't where the joint would break, and its own atoms may also gain by staying on the other face. So its faces are metastable, and the value of a guest that disturbs them is unsure by up to about 1.8 eV.", "r²SCAN": -0.05, "PBEsol": -0.04, "RPBE": -0.08}, {"member": "S in place of Al", "note": "The clean interface is only metastable. Relaxed again without the guest, the host of the form on the CuAl2 ends in another form, 0.09 eV below the clean parted cell in r²SCAN. The guest's energies there count from that host. If it takes that form only once the guest has gone, they're too high by as much. A form that counts on the faces moves three or more of the host's atoms by over 0.6 Å in this narrow cell, so its energy may depend on the coverage. The host's moves on the faces count from a stored cell, which moves by up to 1.5 Å with no guest. The clean CuAl2 parts more easily within itself, so this isn't where the joint would break, and its own atoms may also gain by staying on the other face. So its faces are metastable, and the value of a guest that disturbs them is unsure by up to about 1.8 eV.", "r²SCAN": -1.8, "PBEsol": -1.52, "RPBE": -1.59}, {"member": "Cl in place of Al", "note": "The clean interface is only metastable. A form that counts at the interface moves three or more of the host's atoms by over 0.6 Å in this narrow cell, so its energy may depend on the coverage. Relaxed again without the guest, the host of the form on the CuAl2 ends in another form, 0.56 eV below the clean parted cell in r²SCAN. The guest's energies there count from that host. If it takes that form only once the guest has gone, they're too high by as much. A form on the faces that relaxed about 0.1 eV lower isn't counted, since in it the host slid or rebuilt. A form that counts on the faces moves three or more of the host's atoms by over 0.6 Å in this narrow cell, so its energy may depend on the coverage. The host's moves on the faces count from a stored cell, which moves by up to 1.5 Å with no guest. The clean CuAl2 parts more easily within itself, so this isn't where the joint would break, and its own atoms may also gain by staying on the other face. So its faces are metastable, and the value of a guest that disturbs them is unsure by up to about 1.8 eV.", "r²SCAN": -2.61, "PBEsol": -2.57, "RPBE": -2.24}, {"member": "Cu in place of Al", "note": "The clean interface is only metastable. Relaxed again without the guest, the host of the form on the CuAl2 ends in another form, 1.06 eV below the clean parted cell in r²SCAN. The guest's energies there count from that host. If it takes that form only once the guest has gone, they're too high by as much. A form on the faces that relaxed about 0.1 eV lower isn't counted, since in it the host slid or rebuilt. The host's moves on the faces count from a stored cell, which moves by up to 1.5 Å with no guest. The clean CuAl2 parts more easily within itself, so this isn't where the joint would break, and its own atoms may also gain by staying on the other face. So its faces are metastable, and the value of a guest that disturbs them is unsure by up to about 1.8 eV.", "r²SCAN": 0.12, "PBEsol": 0.15, "RPBE": 0.07}], "agreement": {"margin": 0.05, "all methods": {"on_each_member's_sign": {"agree": 3, "disagree": 0, "too_close_to_tell": 1}, "on_each_pair's_order": {"agree": 6, "disagree": 0}}, "PBEsol against r²SCAN": {"on_each_member's_sign": {"agree": 3, "disagree": 0, "too_close_to_tell": 1}, "on_each_pair's_order": {"agree": 6, "disagree": 0}, "mean_difference": 0.09, "mean_absolute_difference_as_percent_of_the_mean_size": 7.9, "mean_absolute_difference_in_changes_between_members_as_percent_of_their_mean_size": 8.2}, "RPBE against r²SCAN": {"on_each_member's_sign": {"agree": 3, "disagree": 0, "too_close_to_tell": 1}, "on_each_pair's_order": {"agree": 6, "disagree": 0}, "mean_difference": 0.125, "mean_absolute_difference_as_percent_of_the_mean_size": 14.4, "mean_absolute_difference_in_changes_between_members_as_percent_of_their_mean_size": 15.1}}}]}